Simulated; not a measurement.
{"material": "Sb(0001) on MoN-ended MoN(11−20) (δ-MoN structure)", "family": "metal films on conducting carbides and nitrides", "design": {"metal": "Sb(0001)", "substrate": "MoN(11-20):MoN"}, "interface": "Sb(0001) on MoN-ended MoN(11−20) (δ-MoN structure)", "metal_structure": "α-arsenic", "model": "A clean film on a clean face, at 0 K. It is strained to a common cell with at least six of its atoms to a layer, and never to a smaller one or a multiple of that, even where the two lattices match, so it usually meets the face at many different sites. The work of adhesion is the work to part them, or twice the metal's surface energy if that is less. The contact angle follows from it by the Young–Dupré equation.", "method": "r²SCAN+rVV10 with PAW at 450 eV, in the DFT code. The learned potential PET-MAD searched for the face's reconstruction and the film's placing, and DFT relaxed the lowest that it found, with the ceramic's lower half held and the film's outer layers rigid. There is no dipole correction. Each material's crystal and surface energy, and an insulator's band edges, were calculated once beforehand, and aren't among this design's timed runs.", "check_against_measurements": {"summary": "The work of adhesion was compared with published wetting, mostly read at second hand (Samsonov 1980, Xiao 1996, Nicholas 1998, Frage 2002, and others). Nearly all is of liquid drops, whose works were divided by 0.78, the median ratio of the liquids' measured tensions to the calculated surface energies. Only six pairs on these crystals were scored, too few for a verdict. Changes between Ag, Cu, Co and Ni on TiN were 0.89 J/m² off, against 1.68 for predicting none. The one change of substrate was 2.7 J/m² off, against a single doubtful angle for Co on ZrN, so the least change is supported only for a change of metal. On TiN and TiC, Ag, Cu, Co and Sn came out 0.5 to 1.2 J/m² too high. Pairs that reacted in the laboratory or were disputed were left out, though some are allowed here, such as Co on TiC. The angle was not scored, and the height is unchecked. Those six are all on the rock salt structure. Two that were found later, Cu on Mo₂C and Ag on Ti₂SnC, were missed by 0.1 and 0.2 J/m². The second was calculated to wet fully, so its value is just twice silver's surface energy. The other structures are unchecked, as are films of Sb, Bi and compounds.", "properties": {"work of adhesion": {"bar": "missed, with an error in a change of 1.30 J/m² where at most 0.45 was allowed, on 4 independent changes where 8 were needed", "least_change_taken_as_resolved": "1.5 J/m²"}}}, "warnings": ["This face's ending names its highest atoms, or an ionic crystal's highest cation, which needn't make up its whole outer plane."], "work_of_adhesion_J_per_m2": 0.6, "work_to_part_J_per_m2": 1.3, "work_to_part_before_sides_relax_J_per_m2": 1.57, "work_to_part_by_PET_MAD_J_per_m2": 0.95, "given_back_as_sides_relax_J_per_m2": {"film": 0.14, "ceramic": 0.14}, "contact_angle_degrees": 0, "metal_surface_energy_J_per_m2": 0.3, "ceramic_surface_energy_mean_of_both_faces_J_per_m2": 2.89, "first_layer_above_highest_ceramic_atom_angstrom": 2.33, "first_layer_to_nearest_ceramic_atom": {"Sb–Mo": {"least_angstrom": 2.72, "mean_angstrom": 2.84, "film_atoms": 7, "film_atoms_near_the_least": 7, "near_means_within_angstrom": 0.35}, "Sb–N": {"least_angstrom": 2.73, "mean_angstrom": 3.14, "film_atoms": 7, "film_atoms_near_the_least": 3, "near_means_within_angstrom": 0.35}}, "in_the_top_angstrom_of_a_cell_of_the_bare_face": "4 N and 4 Mo", "area_angstrom2": 111.6, "film_principal_strains": [-0.0003, -0.0166], "angle_as_laid_between_film_shortest_in_plane_bond_and_face_shortest_repeat_degrees": 19.4, "k_mesh": [3, 3, 1], "crystals": ["MoN is indexed in P63mc, with a = 5.723 Å, c = 5.630 Å, as DFT relaxed it. It started from the Crystallography Open Database's entry 1532798, which PET-MAD relaxed first.", "Sb is indexed in R-3m, with a = 4.328 Å, c = 11.344 Å, as DFT relaxed it. It started from the Crystallography Open Database's entry 9009655, which PET-MAD relaxed first."], "structure_relaxed_by_PET_MAD": {"cell_angstrom": [[0.0, -11.26, 0.0], [9.913, -5.63, 0.0], [0.0, 0.0, 30.86]], "elements": ["Mo", "Mo", "Mo", "Mo", "N", "N", "N", "N", "N", "N", "N", "N", "Mo", "Mo", "Mo", "Mo", "Mo", "Mo", "N", "N", "N", "N", "N", "N", "Mo", "Mo", "Mo", "Mo", "N", "N", "Mo", "Mo", "Mo", "Mo", "Mo", "Mo", "N", "N", "N", "N", "N", "N", "N", "N", "Mo", "Mo", "Mo", "Mo", "N", "N", "N", "N", "N", "N", "Mo", "Mo", "Mo", "Mo", "Mo", "Mo", "Mo", "Mo", "N", "N", "Mo", "Mo", "Mo", "Mo", "N", "N", "N", "N", "N", "N", "N", "N", "Mo", "Mo", "Mo", "Mo", "N", "N", "N", "N", "Mo", "Mo", "N", "N", "Mo", "Mo", "Mo", "Mo", "Mo", "Mo", "N", "N", "Sb", "Sb", "Sb", "Sb", "Sb", "Sb", "Sb", "Sb", "Sb", "Sb", "Sb", "Sb", "Sb", "Sb", "Sb", "Sb", "Sb", "Sb", "Sb", "Sb", "Sb", "Sb", "Sb", "Sb", "Sb", "Sb", "Sb", "Sb", "Sb", "Sb", "Sb", "Sb", "Sb", "Sb", "Sb", "Sb", "Sb", "Sb", "Sb", "Sb", "Sb", "Sb"], "positions_angstrom": [[2.439, -8.408, 6.731], [2.439, -2.779, 6.731], [7.474, -5.592, 6.731], [7.474, -11.222, 6.731], [5.965, -9.908, 6.703], [5.965, -4.278, 6.703], [3.948, -7.094, 6.704], [3.948, -12.724, 6.704], [7.589, -6.967, 5.5], [7.589, -12.597, 5.5], [2.324, -9.783, 5.5], [2.324, -4.153, 5.5], [2.497, -5.601, 6.699], [2.497, -11.231, 6.699], [7.417, -8.415, 6.699], [7.417, -14.045, 6.699], [5.124, -8.526, 7.994], [5.124, -14.155, 7.994], [3.274, -9.75, 8.051], [3.274, -4.12, 8.051], [6.64, -6.935, 8.051], [6.64, -12.564, 8.051], [0.992, -7.015, 6.776], [0.992, -1.385, 6.776], [0.04, -5.629, 8.04], [0.04, -11.259, 8.04], [9.874, -8.443, 8.04], [9.874, -14.073, 8.04], [8.922, -9.83, 6.777], [8.922, -15.46, 6.777], [4.79, -5.71, 7.994], [4.79, -11.34, 7.994], [7.367, -8.454, 9.38], [7.367, -14.084, 9.38], [2.546, -5.639, 9.38], [2.546, -11.269, 9.38], [0.826, -9.899, 9.497], [0.826, -4.269, 9.497], [9.088, -7.084, 9.497], [9.088, -12.714, 9.497], [4.131, -7.084, 9.498], [4.131, -12.714, 9.498], [5.782, -9.899, 9.498], [5.782, -4.269, 9.498], [7.503, -5.639, 9.615], [7.503, -11.269, 9.615], [2.41, -8.454, 9.615], [2.41, -2.824, 9.615], [8.257, -9.736, 10.895], [8.255, -15.362, 10.898], [1.665, -6.919, 10.907], [1.666, -1.287, 10.904], [6.622, -7.095, 10.893], [6.627, -12.724, 10.899], [0.116, -8.437, 10.893], [0.117, -2.805, 10.891], [4.972, -11.283, 10.879], [4.959, -5.655, 10.85], [4.94, -8.467, 10.897], [4.947, -14.097, 10.878], [9.808, -5.617, 10.86], [9.799, -11.256, 10.877], [3.286, -9.914, 10.905], [3.293, -4.279, 10.899], [2.417, -8.437, 12.32], [2.43, -2.813, 12.34], [7.486, -5.632, 12.328], [7.498, -11.259, 12.334], [5.821, -9.877, 12.333], [5.805, -4.253, 12.326], [4.112, -7.064, 12.347], [4.103, -12.69, 12.332], [9.089, -7.065, 12.347], [9.08, -12.713, 12.352], [0.835, -9.888, 12.358], [0.838, -4.279, 12.348], [2.538, -5.635, 12.579], [2.506, -11.268, 12.575], [7.413, -8.451, 12.545], [7.397, -14.089, 12.568], [3.387, -9.792, 13.682], [3.387, -4.151, 13.684], [1.582, -7.005, 13.683], [1.577, -1.403, 13.7], [5.054, -8.436, 13.63], [5.013, -14.03, 13.617], [6.546, -6.989, 13.665], [6.534, -12.607, 13.671], [9.861, -11.219, 13.666], [9.85, -16.867, 13.631], [0.082, -2.792, 13.63], [0.038, -8.396, 13.693], [4.915, -5.588, 13.616], [4.886, -11.228, 13.631], [8.347, -9.826, 13.682], [8.322, -15.489, 13.676], [12.147, -25.547, 16.149], [13.923, -18.296, 16.052], [15.189, -22.249, 16.325], [18.378, -30.188, 16.093], [16.325, -26.358, 16.018], [19.418, -23.06, 16.285], [10.828, -21.43, 16.114], [14.623, -24.783, 17.697], [16.203, -28.767, 17.57], [17.593, -21.328, 17.656], [10.545, -23.881, 17.856], [18.805, -25.553, 17.568], [11.946, -16.704, 17.657], [13.23, -20.665, 17.636], [9.961, -15.039, 20.069], [11.377, -19.06, 20.069], [12.794, -23.082, 20.069], [15.626, -19.864, 20.069], [14.21, -27.103, 20.069], [17.042, -23.886, 20.069], [18.458, -27.907, 20.069], [12.322, -25.494, 21.579], [13.738, -18.256, 21.579], [15.154, -22.277, 21.579], [17.986, -30.32, 21.579], [16.57, -26.299, 21.579], [19.402, -23.082, 21.579], [10.905, -21.473, 21.579], [14.682, -24.69, 23.85], [16.098, -28.711, 23.85], [17.514, -21.473, 23.85], [10.433, -23.886, 23.85], [18.93, -25.494, 23.85], [11.85, -16.647, 23.85], [13.266, -20.669, 23.85], [9.961, -15.039, 25.36], [11.377, -19.06, 25.36], [12.794, -23.082, 25.36], [15.626, -19.864, 25.36], [14.21, -27.103, 25.36], [17.042, -23.886, 25.36], [18.458, -27.907, 25.36]]}, "structure_relaxed_by_DFT": {"cell_angstrom": [[0.0, -11.26, 0.0], [9.913, -5.63, 0.0], [0.0, 0.0, 30.86]], "elements": ["Mo", "Mo", "Mo", "Mo", "N", "N", "N", "N", "N", "N", "N", "N", "Mo", "Mo", "Mo", "Mo", "Mo", "Mo", "N", "N", "N", "N", "N", "N", "Mo", "Mo", "Mo", "Mo", "N", "N", "Mo", "Mo", "Mo", "Mo", "Mo", "Mo", "N", "N", "N", "N", "N", "N", "N", "N", "Mo", "Mo", "Mo", "Mo", "N", "N", "N", "N", "N", "N", "Mo", "Mo", "Mo", "Mo", "Mo", "Mo", "Mo", "Mo", "N", "N", "Mo", "Mo", "Mo", "Mo", "N", "N", "N", "N", "N", "N", "N", "N", "Mo", "Mo", "Mo", "Mo", "N", "N", "N", "N", "Mo", "Mo", "N", "N", "Mo", "Mo", "Mo", "Mo", "Mo", "Mo", "N", "N", "Sb", "Sb", "Sb", "Sb", "Sb", "Sb", "Sb", "Sb", "Sb", "Sb", "Sb", "Sb", "Sb", "Sb", "Sb", "Sb", "Sb", "Sb", "Sb", "Sb", "Sb", "Sb", "Sb", "Sb", "Sb", "Sb", "Sb", "Sb", "Sb", "Sb", "Sb", "Sb", "Sb", "Sb", "Sb", "Sb", "Sb", "Sb", "Sb", "Sb", "Sb", "Sb"], "positions_angstrom": [[2.439, -8.408, 6.731], [2.439, -2.779, 6.731], [7.474, -5.592, 6.731], [7.474, -11.222, 6.731], [5.965, -9.908, 6.703], [5.965, -4.278, 6.703], [3.948, -7.094, 6.704], [3.948, -12.724, 6.704], [7.589, -6.967, 5.5], [7.589, -12.597, 5.5], [2.324, -9.783, 5.5], [2.324, -4.153, 5.5], [2.497, -5.601, 6.699], [2.497, -11.231, 6.699], [7.417, -8.415, 6.699], [7.417, -14.045, 6.699], [5.124, -8.526, 7.994], [5.124, -14.155, 7.994], [3.274, -9.75, 8.051], [3.274, -4.12, 8.051], [6.64, -6.935, 8.051], [6.64, -12.564, 8.051], [0.992, -7.015, 6.776], [0.992, -1.385, 6.776], [0.04, -5.629, 8.04], [0.04, -11.259, 8.04], [9.874, -8.443, 8.04], [9.874, -14.073, 8.04], [8.922, -9.83, 6.777], [8.922, -15.46, 6.777], [4.79, -5.71, 7.994], [4.79, -11.34, 7.994], [7.367, -8.454, 9.38], [7.367, -14.084, 9.38], [2.546, -5.639, 9.38], [2.546, -11.269, 9.38], [0.826, -9.899, 9.497], [0.826, -4.269, 9.497], [9.088, -7.084, 9.497], [9.088, -12.714, 9.497], [4.131, -7.084, 9.498], [4.131, -12.714, 9.498], [5.782, -9.899, 9.498], [5.782, -4.269, 9.498], [7.503, -5.639, 9.615], [7.503, -11.269, 9.615], [2.41, -8.454, 9.615], [2.41, -2.824, 9.615], [8.26, -9.736, 10.898], [8.265, -15.361, 10.881], [1.653, -6.913, 10.872], [1.657, -1.28, 10.903], [6.615, -7.083, 10.88], [6.611, -12.704, 10.896], [0.102, -8.418, 10.875], [0.098, -2.796, 10.888], [4.922, -11.227, 10.909], [4.917, -5.605, 10.881], [4.982, -8.412, 10.955], [5.003, -14.047, 10.927], [9.815, -5.608, 10.868], [9.818, -11.238, 10.852], [3.305, -9.894, 10.91], [3.296, -4.266, 10.883], [2.411, -8.42, 12.271], [2.414, -2.801, 12.337], [7.523, -5.615, 12.346], [7.498, -11.244, 12.33], [5.808, -9.887, 12.331], [5.831, -4.274, 12.331], [4.096, -7.077, 12.339], [4.093, -12.708, 12.338], [9.089, -7.103, 12.339], [9.079, -12.696, 12.309], [0.839, -9.864, 12.336], [0.82, -4.29, 12.337], [2.526, -5.632, 12.498], [2.538, -11.24, 12.527], [7.384, -8.437, 12.467], [7.386, -14.068, 12.464], [3.391, -9.738, 13.672], [3.39, -4.14, 13.618], [1.54, -6.947, 13.605], [1.59, -1.364, 13.681], [5.1, -8.396, 13.636], [5.081, -14.032, 13.575], [6.521, -6.941, 13.607], [6.507, -12.597, 13.638], [9.789, -11.216, 13.635], [9.855, -16.819, 13.583], [0.139, -2.762, 13.605], [0.034, -8.393, 13.677], [4.823, -5.583, 13.585], [4.85, -11.201, 13.634], [8.323, -9.78, 13.682], [8.357, -15.428, 13.617], [11.844, -25.754, 15.802], [13.846, -18.296, 15.968], [15.149, -22.276, 16.262], [18.251, -30.152, 15.95], [16.384, -26.493, 15.834], [19.321, -23.209, 16.195], [10.786, -21.454, 16.088], [14.457, -24.893, 17.299], [16.114, -28.779, 17.539], [17.57, -21.354, 17.561], [10.496, -23.95, 17.71], [18.766, -25.622, 17.605], [11.83, -16.755, 17.546], [13.204, -20.674, 17.577], [9.931, -15.068, 19.831], [11.348, -19.09, 19.831], [12.764, -23.111, 19.831], [15.596, -19.894, 19.831], [14.18, -27.132, 19.831], [17.012, -23.915, 19.831], [18.428, -27.936, 19.831], [12.292, -25.524, 21.341], [13.708, -18.285, 21.341], [15.124, -22.307, 21.341], [17.956, -30.349, 21.341], [16.54, -26.328, 21.341], [19.373, -23.111, 21.341], [10.876, -21.502, 21.341], [14.652, -24.72, 23.612], [16.068, -28.741, 23.612], [17.484, -21.502, 23.612], [10.404, -23.915, 23.612], [18.901, -25.524, 23.612], [11.82, -16.677, 23.612], [13.236, -20.698, 23.612], [9.931, -15.068, 25.123], [11.348, -19.09, 25.123], [12.764, -23.111, 25.123], [15.596, -19.894, 25.123], [14.18, -27.132, 25.123], [17.012, -23.915, 25.123], [18.428, -27.936, 25.123]]}, "work_of_adhesion_is_capped": "The calculated work to part is larger than the metal's own work of cohesion, so the work of adhesion is the latter. The work to part is the interface's, and a margin of under about 0.1 J/m² doesn't settle which would break first.", "run_times": ["search of a film's placings with PET-MAD (138 atoms): 92 s on 16 vCPUs (AMD EPYC).", "r²SCAN+rVV10 relaxation of a slab, 5 runs (42 to 138 atoms): 75 to 958 s each on 16 vCPUs (AMD EPYC, Intel Xeon)."]}